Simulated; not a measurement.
{"formula": "Rb2SiF6", "space_group": "Fm-3m", "property": "elastic stiffness", "method": {"name": "r²SCAN, from the stresses under strains of about 1% with the atoms relaxed, at 0 K", "program": "dft", "known_error": "In our tests of r²SCAN on semiconductors and insulators without moments, the bulk modulus was typically 6% from the measured one (167 crystals), and the shear modulus 4%, mostly too high (57)."}, "notes": ["The constants are the independent ones, in Voigt's notation.", "The first three moduli are a polycrystal's, as Hill's means of Reuss's and Voigt's bounds, and they give the sound speeds and the Debye temperature. The hydrostatic bulk modulus is a single crystal's, in the limit of zero pressure. The minimum conductivity is Cahill's estimate of what vibrations alone would carry in the same solid fully disordered, at high temperature, and isn't the crystal's.", "An elastically stable crystal can still have unstable vibrations.", "The remaining notes are on the crystal's structure and ground state.", "The gap of a halide in r²SCAN is typically 25 to 35% too narrow, by our tests."], "values": {"bulk_modulus_GPa": 22.1, "shear_modulus_GPa": 9.4, "young_modulus_GPa": 24.7, "poisson_ratio": 0.31, "elastically_stable": true, "elastic_constants_GPa": {"C11": 33.8, "C12": 16.2, "C44": 9.9}, "density_g_per_cm3": 3.5, "hydrostatic_bulk_modulus_GPa": 22.1, "bulk_modulus_bounds_GPa": [22.1, 22.1], "shear_modulus_bounds_GPa": [9.4, 9.5], "universal_anisotropy_index": 0.04, "bulk_over_shear_modulus": 2.34, "young_moduli_along_x_y_z_GPa": [23.3, 23.3, 23.3], "linear_compressibilities_along_x_y_z_per_TPa": [15.1, 15.1, 15.1], "longitudinal_sound_speed_km_per_s": 3.14, "transverse_sound_speed_km_per_s": 1.64, "mean_sound_speed_km_per_s": 1.84, "debye_temperature_K": 215, "minimum_lattice_thermal_conductivity_W_per_m_K": 0.55}, "measured": ["Measured: density 3.332 g/cm³ (293 K).", "Measured: density 3.332 g/cm³."], "structure": {"cell": {"a": 8.406}, "sites": [["Rb", "8c", 0.25, 0.25, 0.25], ["Si", "4a", 0, 0, 0], ["F", "24e", 0.202, 0, 0]], "relaxed_in": "r²SCAN", "starting_structure": "a calculated one from the Materials Project"}, "ground_state": {"method": "r²SCAN", "program": "dft", "energy_above_hull_meV_per_atom": 0, "magnetic_order": "none"}, "run_times": {"this_property": ["r²SCAN relaxation in a fixed cell for the elastic constants, 3 runs (9 atoms, 5×5×5 k-mesh): from 10 s to 15 s (both of those: 4 steps) on 4 vCPUs (AMD EPYC), summing to 35 s."]}}